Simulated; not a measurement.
{"formula": "NiGa2O4", "space_group": "P4_122", "property": "surface energy and band edges", "of": {"face": "(1 1 0)", "termination": "half a plane of Ga, with NiGaO4 at 1.06 Å, Ga at 2.10 Å, NiGaO4 at 3.13 Å, Ga at 4.17 Å, NiGaO4 at 5.20 Å and Ga at 6.23 Å beneath it as cut"}, "method": {"name": "r²SCAN+U (U = 2.4 eV on Ni) on a slab, with HSE06 for the band edges that are marked so", "program": "dft", "known_error": "Magnets with a gap are untested, and on ten faces of other crystals ionisation energies were on average 0.8 eV too low in r²SCAN and 0.4 eV off in HSE06, and up to 1.7 and 1.1 too low. No slab in those tests had a U."}, "notes": ["The slab was started in the crystal's magnetic order, and no other was tried at the face.", "The band edges are the crystal's own, and leave out the face's states in the gap.", "The moments are sizes, for each element's outermost atoms, however deep those lie. Each is within a sphere whose radius is about 0.4 of its atom's shortest bond, so a change in that bond at the face changes the value by that alone.", "The cut leaves half of one plane on each side, and a face that ends in a whole plane can have very different values.", "The cut breaks 11.7 Ga–O (1.89 to 1.96 Å) and 5.9 Ni–O (2.07 Å) bonds per nm², for the two new faces together.", "With a U, the d or f electrons at a face may have several states, and no other was sought.", "The slab is bare and stoichiometric. A learned potential (PET-OMat) chose its cut and starting positions, from which r²SCAN+U relaxed it, with its middle held. A reconstruction may have been missed.", "The remaining notes are on the crystal's structure and ground state.", "In our tests on oxides of divalent Mn or Ni, the gap in r²SCAN with a U was mostly too narrow, by up to 1.8 eV.", "r²SCAN+U can choose the wrong magnetic order, or give one to a crystal that really has none."], "caution": "Some of these results are doubtful; see the notes after them.", "structure": {"cell": {"a": 5.85, "c": 8.252}, "sites": [["Ni", "4a", 0, 0.2445, 0], ["Ga", "4b", 0.5, 0.242, 0], ["Ga", "4c", 0.2536, 0.2536, 0.375], ["O", "8d", 0.0104, 0.2589, 0.7503], ["O", "8d", 0.259, 0.4862, 0.9901]], "relaxed_in": "r²SCAN+U (U = 2.4 eV on Ni)", "starting_structure": "a calculated one from the Open Quantum Materials Database", "slab": {"atoms": 168, "thickness_A": 24.8, "surface_cell": {"a": 8.25, "b": 8.27, "gamma": 90.0}}}, "values": {"surface_energy_J_per_m2": 1.55, "ionisation_energy_eV": 6.17, "electron_affinity_eV": 3.59, "ionisation_energy_hse06_eV": 6.81, "electron_affinity_hse06_eV": 3.19, "gap_at_face_eV": 2.13, "filled_surface_states_above_valence_top_eV": 0.45, "tensile_surface_stress_averaged_over_directions_N_per_m": -0.6, "outer_atoms_move_out_from_slab_middle_A": {"Ga": -0.82}, "moment_within_spheres_of_topmost_atoms_μB": {"Ni": 1.62}, "their_moment_within_spheres_in_the_crystal_μB": {"Ni": 1.69}}, "ground_state": {"method": "r²SCAN+U", "program": "dft", "energy_above_hull_meV_per_atom": 0, "magnetic_order": "antiferromagnetic"}, "notes_on_the_results": {"notes": ["Relaxing forms new Ga–O bonds of 1.86 Å in place of severed ones.", "It moves Ga atoms by up to 1.2 Å, so the values are of a face that has rearranged, and may no longer end as it was cut.", "Another cut of this face gives 1.63 J/m²."]}, "run_times": {"this_property": ["The learned potential PET-OMat, first guess at the structure, which DFT may not use (56 atoms): 9 s on 4 vCPUs (Intel Xeon).", "The learned potential PET-OMat, screening and relaxations of candidate slabs, 6 runs: from 9 s (at most 96 atoms) to 8.6 min (at most 200 atoms, 6 faces) on 16 vCPUs, summing to 16 min.", "r²SCAN+U relaxation in a fixed cell, 8 runs (4 k-points, spin-polarised, cell with vacuum): from 98 s (112 atoms, 5 steps) to 5.8 min (168 atoms, 3 steps) on 16 vCPUs, summing to 29 min.", "r²SCAN+U single point, 15 runs (spin-polarised): from 12 s (56 atoms, 3×3×3 k-mesh) to 7.2 min (112 atoms, 9 k-points, cell with vacuum) on 16 vCPUs, summing to 43 min.", "r²SCAN+U single point with band energies, 5 runs (spin-polarised): from 53 s (56 atoms, 3×3×3 k-mesh, bands at 1 k-point) to 20 min (168 atoms, 9 k-points, bands at 20 k-points, cell with vacuum) on 16 vCPUs, summing to 57 min.", "HSE06 single point with band energies (56 atoms, 8 k-points, bands at 1 k-point, spin-polarised): 79 s on 32 vCPUs (Intel Xeon).", "HSE06 single point, 4 runs (112 atoms, 4 k-points, spin-polarised, cell with vacuum): 6.6 to 24 min each on 16 vCPUs, summing to 68 min.", "Together these used 57 vCPU-hours.", "These runs were for 4 cuts of its faces together."]}}